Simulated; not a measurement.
{"material": "Im-3m Cr(100) on I-42d CuInTe₂(001)", "family": "metals on semiconductors and insulators", "design": {"substrate": "CuInTe2", "film": "Cr", "fit": 1}, "method": "One abrupt interface between two stoichiometric slabs in vacuum, at 0 K, with the film strained to the substrate. Indices are on the axes of each space group's standard setting. Each crystal was relaxed beforehand in r²SCAN+rVV10 in VASP. The learned potential PET-MAD ranked its faces and endings, and with D3 chose the arrangement, and but for magnetic metals and some other magnets set the film's thinning and inner displacements and each slab's far face, which DFT holds as they are. r²SCAN+rVV10 in our DFT code (PAW, 480 eV, dipole correction) relaxed up to 6 Å on each side of the interface, and the same atoms of each slab alone, for up to three pairs of endings. The values are those of the pair with the highest work of separation less the cost of its two cuts, which is the potential's less what the bare slabs gain in DFT. Band edges are those of the unstrained bulk crystals in HSE06, plus any spin–orbit shift from r²SCAN in VASP, lined up by the atoms' potentials in each slab's middle, and followed to the interface along any field there.", "check_against_measurements": {"summary": "The barriers were compared with published measurements on 249 pairs, whatever face was measured and with a pair's two barriers related by its measured gap, and were 0.45 eV off for electrons and 0.53 for holes (root mean square), with the largest misses on wide gaps. Their differences between two substrates under one metal beat predicting none, though for electrons only narrowly without the gaps of over 5 eV, but those between two metals on one substrate didn't: they were 0.44 eV off against 0.38, though 70% of those measured at 0.2 eV or more had the right sign. The works were compared with those of 62 pairs, mostly from liquid drops on ceramics or glass and then raised by 28% (the median by which the solid metals' calculated surface energies exceed their liquids' measured surface tensions), and were 0.76 J/m² too high on average, most of all on nitrides, SiC and diamond, and their differences were worse than predicting none (1.04 against 0.54 J/m²). The dipole is unchecked. Where two metals' barriers were calculated to differ by 0.65 eV or more, the measured difference was typically a third of that, so a ranking of metals is the calculation's, and may not hold in real contacts. The 25 electron barriers that were calculated at 0.6 eV or less, with 1.5 eV or more for holes, were 0.5 eV too low on average. About a fifth of the library was added after this comparison: most of its magnets, ordered alloys and semimetals, every crystal of over 24 atoms, and those with Pr, Nd or a noble gas. Eleven electron barriers with those metals, seven of them Cr's, were then 0.77 eV off, or 0.43 without Cr on BN, which was 2.2 eV too low. Three more were stopped unfinished.", "properties": {"electron barrier": {"bar": "missed, with an error in a change of substrate of 0.63 eV, against a bar of 0.40 and 1.31 for predicting no change", "least_change_taken_as_resolved": "0.65 eV"}, "hole barrier": {"bar": "missed, with an error in a change of substrate of 0.80 eV, against a bar of 0.40 and 1.71 for predicting no change", "least_change_taken_as_resolved": "0.8 eV"}}, "failed": {"a barrier's change between two metals on one substrate": "an error of 0.44 eV, against a bar of 0.40 and 0.38 for predicting no change", "work of separation": "an error in a change of 1.04 J/m², against a bar of 0.45 and 0.54 for predicting no change"}}, "known_limit": "Against measurements of liquid metals on crystals with a gap, this method's works of separation did worse than predicting no change. They are those of ideal, clean faces, and can be many times the measured ones, above all on diamond, SiC and nitrides. Our DFT code often warns that a k-mesh, which is shifted off Γ, lacks the crystal's symmetry. For 107 bulk crystals with that warning, the HSE06 gaps were within 0.1 eV of VASP's. Its effect on the slabs is untested.", "warnings": ["r²SCAN makes chromium's moments several times too large, and its real order is a spin-density wave, so these values needn't be real chromium's.", "Chromium's calculated lattice constant is 2.3% over the measured one, so the strains aren't real chromium's.", "Nothing tests how far the two crystals would react in time, or whether this interface could be grown. Other faces, endings or oxygen contents can give very different values."], "caution": "Some of these results are doubtful; see the notes after them.", "substrate": {"formula": "CuInTe2", "space_group": "I-42d", "lattice_lengths_A": [6.209, 6.209, 12.407], "face": "(001)", "cells_in_the_ending": 1, "outer_planes_before_relaxing": "Te, CuIn at 1.6 Å (the cut goes through a plane of Te₂, and leaves it partly filled, with Te)", "on_the_relaxed_bare_face": "each element's outermost atom lies at a depth of 0.0 Å for Te, 1.4 Å for Cu and 1.6 Å for In", "hse06_gap_eV": 0.83, "r2scan_rvv10_gap_without_spin_orbit_coupling_eV": 0.46, "spin_orbit_coupling_included": true, "bare_ionisation_energy_eV": 5.24, "bare_electron_affinity_eV": 4.41}, "film": {"formula": "Cr", "space_group": "Im-3m", "lattice_lengths_A": [2.951, 2.951, 2.951], "face": "(100)", "cells_in_the_ending": 1, "outer_planes_before_relaxing": "Cr, Cr at 1.5 Å, Cr at 3.0 Å", "space_group_note": "The group is that without the spins. The cell was relaxed in a magnetic order of lower symmetry.", "note": "The lattice lengths are the unstrained crystal's, and the bare levels the strained film's.", "bare_work_function_eV": 3.82}, "fit": "9 cells of Cr(100) on 2 of CuInTe₂(001), with [001] along [110], in 77.1 Å² and 136 atoms; the film is strained by −0.8% and −0.8% in the plane and +0.9% along its normal", "values": {"electron_barrier_eV": 0.65, "hole_barrier_eV": 0.18, "work_of_separation_J_per_m2": 1.73, "shortest_distance_across_A": 2.55, "interface_dipole_eV": -1.24}, "standard_errors": {"electron_barrier_eV": 0.2, "hole_barrier_eV": 0.2, "interface_dipole_eV": 0.2}, "definitions": {"electron_barrier_eV": "The substrate's conduction edge less the Fermi level.", "hole_barrier_eV": "The Fermi level less the substrate's valence edge.", "work_of_separation_J_per_m2": "The energy to part the interface into two relaxed slabs, with the film still strained.", "shortest_distance_across_A": "The shortest distance between an atom of the substrate and one of the film.", "interface_dipole_eV": "How far joining raises the film's levels against the substrate's, from where a common vacuum level puts them.", "standard_errors": "Rough allowances for tied endings, a field in a slab, charge in r²SCAN's bands or a semimetal's gap on the k-mesh. They aren't statistical, and leave out the method's own error."}, "search": ["the learned potential PET-MAD, with D3's dispersion, relaxed 32 placings, and has a work of separation of 2.23 J/m² for this one", "CuInTe₂ ends, before relaxing and in one cell of its face, in Te, CuIn at 1.6 Å (the cut goes through a plane of Te₂, and leaves it partly filled, with Te)", "Cr ends, before relaxing and in one cell of its face, in Cr, Cr at 1.5 Å, Cr at 3.0 Å", "the potential has no spin, and was given V in place of Cr", "in the search, magnetic Cr kept its bulk's structure throughout"], "other_endings": [], "bonding": "shortest distance across 2.55 Å (Cr–Cu, the film's atom first); contacts within 1.17 times their covalent radii and 0.7 Å of both atoms' shortest: Cr–Cu 11.7 per nm² at 2.55–2.94 Å, Cr–Te 13.0 per nm² at 2.68–3.14 Å, Cr–In 5.2 per nm² at 2.71–3.13 Å", "magnetism": ["bulk Cr is antiferromagnetic, with 2.7 µB on Cr, which came lowest from 3 collinear starts in VASP's r²SCAN before it was relaxed, by 293 meV for each magnetic atom; longer and non-collinear orders weren't tried, and the real crystal's may differ", "in our DFT code's spheres, which differ from VASP's, its magnetic atoms nearest the interface have 2.8 to 3.1 µB on Cr, against 3.2 µB on Cr at the bare face; inside the slab they have 2.5 µB on Cr", "Cr's cells are counted as magnetic ones, and its slab's moments needn't cancel", "with spins started as in the bulk, the joined cell has −0.5 µB, and its parts 0.0"], "moments_of_the_structures_atoms_bohr_magnetons": [0.0, -0.0, 0.0, -0.0, 0.0, -0.0, 0.0, -0.0, -0.0, -0.0, 0.0, -0.0, -0.0, -0.0, -0.0, 0.0, 0.0, -0.0, -0.0, -0.0, 0.0, 0.0, 0.0, 0.0, -0.0, 0.0, 0.01, -0.03, 0.02, 0.1, -0.0, -0.05, 0.0, 0.0, -0.0, -0.0, -0.0, -0.0, -0.0, -0.0, -0.0, -0.0, -0.0, 0.0, 0.0, 0.0, 0.0, -0.0, -0.0, 0.0, 0.0, 0.0, -0.0, -0.0, -0.0, 0.0, 0.0, -0.0, 0.0, 0.01, -0.01, 0.04, 0.0, -0.06, -3.26, 2.63, -2.45, 2.47, -2.43, 2.45, -2.4, 3.04, -3.26, 2.63, -2.44, 2.47, -2.42, 2.45, -2.4, 2.91, -3.26, 2.63, -2.44, 2.48, -2.41, 2.49, -2.42, 2.91, -3.26, 2.63, -2.45, 2.47, -2.43, 2.45, -2.41, 3.05, -3.26, 2.63, -2.45, 2.47, -2.44, 2.45, -2.49, 2.82, -3.26, 2.63, -2.44, 2.48, -2.42, 2.5, -2.45, 3.06, -3.26, 2.63, -2.45, 2.47, -2.43, 2.43, -2.44, 3.05, -3.26, 2.63, -2.44, 2.47, -2.41, 2.45, -2.44, 3.06, -3.26, 2.63, -2.46, 2.48, -2.46, 2.48, -2.52, 3.09], "structure": {"cell_A": [[6.209, 6.209, 0.0], [-6.209, 6.209, 0.0], [0.0, 0.0, 50.4]], "symbols": "Te Cu In Te Te Cu In Te Te Cu In Te Te Cu In Te Te Cu In Te Te Cu In Te Te Cu In Te Te Cu In Te Te Cu In Te Te Cu In Te Te Cu In Te Te Cu In Te Te Cu In Te Te Cu In Te Te Cu In Te Te Cu In Te Cr Cr Cr Cr Cr Cr Cr Cr Cr Cr Cr Cr Cr Cr Cr Cr Cr Cr Cr Cr Cr Cr Cr Cr Cr Cr Cr Cr Cr Cr Cr Cr Cr Cr Cr Cr Cr Cr Cr Cr Cr Cr Cr Cr Cr Cr Cr Cr Cr Cr Cr Cr Cr Cr Cr Cr Cr Cr Cr Cr Cr Cr Cr Cr Cr Cr Cr Cr Cr Cr Cr Cr", "substrate_atoms": 64, "positions_from_the_learned_potential_A": [[1.67, 4.45, 6.97], [0.49, 9.88, 9.0], [2.63, 5.71, 9.09], [-1.47, 10.65, 10.46], [1.56, 1.75, 10.41], [-3.09, 9.3, 11.98], [0.0, 0.04, 12.03], [-1.76, 7.76, 13.55], [1.76, 4.66, 13.55], [3.1, 6.21, 15.1], [-0.0, 9.31, 15.1], [-4.66, 7.55, 16.65], [4.66, 4.87, 16.65], [6.21, 6.21, 18.2], [3.1, 3.1, 18.2], [1.34, 4.66, 19.76], [-1.34, 7.76, 19.76], [-0.0, 9.31, 21.31], [3.1, 6.21, 21.31], [-1.55, 10.65, 22.86], [1.55, 1.76, 22.86], [3.1, 3.1, 24.41], [6.21, 6.21, 24.41], [-1.76, 7.76, 25.96], [1.76, 4.66, 25.96], [3.13, 6.18, 27.66], [-0.02, 9.29, 27.64], [-4.5, 7.73, 28.76], [4.69, 4.83, 29.26], [-4.39, 5.5, 31.55], [2.14, 3.93, 30.54], [-2.25, 7.54, 31.27], [1.67, 10.66, 6.97], [0.49, 3.67, 9.0], [-3.58, 5.71, 9.09], [-1.47, 4.44, 10.46], [1.56, 7.95, 10.41], [-3.09, 3.09, 11.98], [0.0, 6.25, 12.03], [4.44, 7.76, 13.55], [-4.44, 4.66, 13.55], [-3.1, 6.21, 15.1], [-0.0, 3.1, 15.1], [1.55, 7.55, 16.65], [-1.55, 4.87, 16.65], [-0.0, 6.21, 18.2], [3.1, 9.31, 18.2], [1.34, 10.87, 19.76], [-1.34, 1.55, 19.76], [-0.0, 3.1, 21.31], [-3.1, 6.21, 21.31], [-1.55, 4.44, 22.86], [1.55, 7.97, 22.86], [3.1, 9.31, 24.41], [-0.0, 6.21, 24.41], [4.44, 7.76, 25.96], [-4.44, 4.66, 25.96], [-2.99, 6.12, 27.45], [-0.01, 3.09, 27.35], [1.57, 7.55, 29.25], [-1.39, 4.82, 29.01], [-0.12, 5.47, 31.33], [-3.04, 3.3, 30.68], [-0.26, 1.33, 31.33], [-0.24, 9.62, 43.43], [-2.31, 9.62, 41.94], [-0.24, 9.62, 40.45], [-2.31, 9.62, 38.96], [-0.24, 9.62, 37.48], [-2.31, 9.62, 35.99], [-0.24, 9.62, 34.5], [-2.31, 9.62, 33.01], [-4.38, 5.49, 43.43], [-0.24, 11.69, 41.94], [-4.38, 5.49, 40.45], [-0.24, 11.69, 38.96], [-4.38, 5.49, 37.48], [-0.24, 11.69, 35.99], [-4.38, 5.49, 34.5], [-0.24, 11.69, 33.01], [-2.31, 7.56, 43.43], [-4.38, 7.56, 41.94], [-2.31, 7.56, 40.45], [-4.38, 7.56, 38.96], [-2.31, 7.56, 37.48], [-4.38, 7.56, 35.99], [-2.31, 7.56, 34.5], [-4.38, 7.56, 33.01], [1.83, 7.56, 43.43], [-0.24, 7.56, 41.94], [1.83, 7.56, 40.45], [-0.24, 7.56, 38.96], [1.83, 7.56, 37.48], [-0.24, 7.56, 35.99], [1.83, 7.56, 34.5], [-0.24, 7.56, 33.01], [-2.31, 3.42, 43.43], [1.83, 9.62, 41.94], [-2.31, 3.42, 40.45], [1.83, 9.62, 38.96], [-2.31, 3.42, 37.48], [1.83, 9.62, 35.99], [-2.31, 3.42, 34.5], [1.83, 9.62, 33.01], [-0.24, 5.49, 43.43], [-2.31, 5.49, 41.94], [-0.24, 5.49, 40.45], [-2.31, 5.49, 38.96], [-0.24, 5.49, 37.48], [-2.31, 5.49, 35.99], [-0.24, 5.49, 34.5], [-2.31, 5.49, 33.01], [3.9, 5.49, 43.43], [1.83, 5.49, 41.94], [3.9, 5.49, 40.45], [1.83, 5.49, 38.96], [3.9, 5.49, 37.48], [1.83, 5.49, 35.99], [3.9, 5.49, 34.5], [1.83, 5.49, 33.01], [-0.24, 1.35, 43.43], [3.9, 7.56, 41.94], [-0.24, 1.35, 40.45], [3.9, 7.56, 38.96], [-0.24, 1.35, 37.48], [3.9, 7.56, 35.99], [-0.24, 1.35, 34.5], [3.9, 7.56, 33.01], [1.83, 3.42, 43.43], [-0.24, 3.42, 41.94], [1.83, 3.42, 40.45], [-0.24, 3.42, 38.96], [1.83, 3.42, 37.48], [-0.24, 3.42, 35.99], [1.83, 3.42, 34.5], [-0.24, 3.42, 33.01]], "relaxed_positions_A": [[1.67, 4.45, 6.97], [0.49, 9.88, 9.0], [2.63, 5.71, 9.09], [-1.47, 10.65, 10.46], [1.56, 1.75, 10.41], [-3.09, 9.3, 11.98], [0.0, 0.04, 12.03], [-1.76, 7.76, 13.55], [1.76, 4.66, 13.55], [3.1, 6.21, 15.1], [0.0, 9.31, 15.1], [-4.66, 7.55, 16.65], [4.66, 4.87, 16.65], [6.21, 6.21, 18.2], [3.1, 3.1, 18.2], [1.34, 4.66, 19.76], [-1.34, 7.76, 19.76], [0.0, 9.31, 21.31], [3.1, 6.21, 21.31], [-1.55, 10.65, 22.86], [1.55, 1.76, 22.86], [3.1, 3.1, 24.41], [6.21, 6.21, 24.41], [-1.76, 7.76, 25.96], [1.76, 4.66, 25.96], [3.11, 6.2, 27.59], [-0.04, 9.3, 27.62], [-4.42, 7.85, 28.83], [4.73, 4.95, 29.15], [-4.32, 5.53, 31.65], [2.34, 4.04, 30.6], [-2.11, 7.63, 31.39], [1.67, 10.66, 6.97], [0.49, 3.67, 9.0], [-3.58, 5.71, 9.09], [-1.47, 4.44, 10.46], [1.56, 7.95, 10.41], [-3.09, 3.09, 11.98], [0.0, 6.25, 12.03], [4.44, 7.76, 13.55], [-4.44, 4.66, 13.55], [-3.1, 6.21, 15.1], [0.0, 3.1, 15.1], [1.55, 7.55, 16.65], [-1.55, 4.87, 16.65], [0.0, 6.21, 18.2], [3.1, 9.31, 18.2], [1.34, 10.87, 19.76], [-1.34, 1.55, 19.76], [0.0, 3.1, 21.31], [-3.1, 6.21, 21.31], [-1.55, 4.44, 22.86], [1.55, 7.97, 22.86], [3.1, 9.31, 24.41], [0.0, 6.21, 24.41], [4.44, 7.76, 25.96], [-4.44, 4.66, 25.96], [-2.99, 6.14, 27.5], [-0.03, 3.11, 27.4], [1.49, 7.45, 29.22], [-1.47, 4.76, 29.12], [0.1, 5.58, 31.18], [-3.27, 3.21, 30.72], [-0.15, 1.32, 31.41], [-0.11, 9.68, 43.48], [-2.18, 9.68, 41.99], [-0.11, 9.68, 40.5], [-2.18, 9.68, 39.01], [-0.11, 9.68, 37.55], [-2.18, 9.68, 36.06], [-0.12, 9.67, 34.6], [-2.17, 9.72, 33.12], [-4.25, 5.54, 43.48], [-0.11, 11.75, 41.99], [-4.25, 5.54, 40.5], [-0.11, 11.75, 39.01], [-4.25, 5.54, 37.53], [-0.12, 11.75, 36.06], [-4.26, 5.54, 34.55], [-0.16, 11.71, 33.16], [-2.18, 7.61, 43.48], [-4.25, 7.61, 41.99], [-2.18, 7.61, 40.5], [-4.25, 7.61, 39.01], [-2.18, 7.61, 37.52], [-4.25, 7.61, 36.05], [-2.15, 7.6, 34.53], [-4.24, 7.63, 33.15], [1.96, 7.61, 43.48], [-0.11, 7.61, 41.99], [1.96, 7.61, 40.5], [-0.11, 7.61, 39.01], [1.96, 7.61, 37.55], [-0.11, 7.61, 36.06], [1.96, 7.61, 34.59], [-0.03, 7.61, 33.09], [-2.18, 3.47, 43.48], [1.96, 9.68, 41.99], [-2.18, 3.47, 40.5], [1.96, 9.68, 39.01], [-2.18, 3.47, 37.54], [1.96, 9.68, 36.08], [-2.18, 3.46, 34.57], [1.92, 9.69, 33.22], [-0.11, 5.54, 43.48], [-2.18, 5.54, 41.99], [-0.11, 5.54, 40.5], [-2.18, 5.54, 39.01], [-0.11, 5.54, 37.52], [-2.18, 5.54, 36.04], [-0.09, 5.54, 34.52], [-2.16, 5.47, 33.05], [4.03, 5.54, 43.48], [1.96, 5.54, 41.99], [4.03, 5.54, 40.5], [1.96, 5.54, 39.01], [4.03, 5.54, 37.54], [1.96, 5.54, 36.06], [4.01, 5.55, 34.59], [1.98, 5.54, 33.08], [-0.11, 1.4, 43.48], [4.03, 7.61, 41.99], [-0.11, 1.4, 40.5], [4.03, 7.61, 39.01], [-0.11, 1.4, 37.53], [4.03, 7.61, 36.06], [-0.14, 1.41, 34.54], [3.95, 7.64, 33.09], [1.96, 3.47, 43.48], [-0.11, 3.47, 41.99], [1.96, 3.47, 40.5], [-0.11, 3.47, 39.01], [1.96, 3.47, 37.54], [-0.11, 3.47, 36.04], [1.97, 3.48, 34.57], [-0.06, 3.52, 33.02]], "largest_force_eV_per_A": 0.079}, "notes_on_the_results": {"warnings": ["CuInTe₂'s bare levels, and so the dipole, are those of its partly filled plane, and may be far from a real surface's. So may the line-up, where the crystals hardly bond.", "The Fermi level has reached r²SCAN's own valence band, whose carriers hold it back, so the barriers are less sure. The edges are read just behind the relaxed atoms.", "The joined cell has rearranged, moving an atom of Cu in CuInTe₂ by 2.3 Å, and another search could end elsewhere.", "The crystals have begun to react or mix, and the values include that. These atoms have lost at least half of their shortest bonds to their own crystal, and are bonded to the other: 1 Te of CuInTe₂ (from In to Cr).", "Alone, the slab of CuInTe₂ has rearranged, moving an atom of Te by 4.4 Å. Its bare levels are that slab's, and the work is measured against it."]}, "run_times": ["structure search with the learned potential PET-MAD and D3 (136 atoms): 289 s on 16 vCPUs (AMD EPYC).", "r²SCAN+rVV10 potentials and edges of a bulk crystal in our DFT code (8 atoms): 7 s on 16 vCPUs (AMD EPYC).", "HSE06 band edges of a bulk crystal in our DFT code (8 atoms): 14 s on 16 vCPUs (AMD EPYC).", "r²SCAN+rVV10 relaxation of a slab in our DFT code, 3 runs (64 to 136 atoms): 56 to 2,736 s each on 16 vCPUs (AMD EPYC).", "r²SCAN+rVV10 single point of a slab in our DFT code (136 atoms): 896 s on 60 vCPUs (AMD EPYC).", "r²SCAN+rVV10 single point of a slab in our DFT code, 2 runs (64 to 72 atoms): 118 to 152 s each on 16 vCPUs (AMD EPYC)."]}